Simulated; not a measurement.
{"formula": "CoIr4", "space_group": "R-3m", "property": "relaxed structure and formation energy", "method": {"name": "r²SCAN", "program": "dft", "known_error": "On magnetic metals in our tests, it missed measured formation enthalpies by 0.08 eV per atom and volumes by 2% on average. Its competing phases and elements may have used any of our builds. Put on one zero, their energies agreed within 0.13 meV per atom in nine of ten, but about one magnetic run in fifty ended in another state."}, "notes": ["A learned potential took the relaxation's first steps, and DFT finished it. No distortion of lower symmetry was looked for, except any that an order of spins or orbitals brings, so the crystal may be unstable against one.", "The values with spin–orbit coupling rest on a further run, with no atom moved and the spins started along c. All the others leave it out.", "The hull is built from a list of measured and predicted phases of these elements, in the same method. Most of those were relaxed by a learned potential and then loosely by DFT, which in a few left the potential's cell as it was.", "In our tests the cohesive energies of 22 transition metals missed by 0.4 eV per atom on average, and a compound carries its elements' errors in proportion.", "The states at the Fermi level are averaged over about 0.1 eV.", "A label such as Ir1 counts that element's sites, in the structure's order.", "The formation energy is relative to ferromagnetic fcc Co (lower in r²SCAN than its usual form) and fcc Ir.", "r²SCAN puts the magnetic metals Cr, Fe and Co too low in energy beside many of their compounds, so one that has been made can seem unstable, most of all where that element is among its competing phases. In our tests, the formation energies of CoSb, Co₂P, Zr₂Co, HfCo₂, FeGe, FeSi and Cr₃Si lay about 0.1 to 0.2 eV per atom above measured ones, but those of Pt's alloys with Cr or Fe (CrPt₃, FePt, FePt₃ and Fe₃Pt) lay about as far below.", "r²SCAN can give a metal moments that are too large, or that the real one lacks, and can choose the wrong order."], "structure": {"cell": {"a": 2.696, "c": 32.542}, "sites": [["Co", "3a", 0, 0, 0], ["Ir", "6c", 0, 0, 0.2007], ["Ir", "6c", 0, 0, 0.3969]], "relaxed_in": "r²SCAN", "before_relaxation": {"source": "a calculated one from the Alexandria database", "space_group": "R-3m", "cell": {"a": 2.714, "c": 32.777}, "sites": [["Co", "3a", 0, 0, 0], ["Ir", "6c", 0, 0, 0.2008], ["Ir", "6c", 0, 0, 0.3968]]}}, "values": {"formation_energy_eV_per_atom": 0.026, "energy_above_hull_meV_per_atom": 26, "cohesive_energy_eV_per_atom": 6.62, "band_gap_eV": 0.0, "states_at_fermi_level_per_eV_per_atom": 0.9, "unenhanced_sommerfeld_coefficient_mJ_per_K2_per_mol_of_atoms": 2.13, "density_g_per_cm3": 20.13, "volume_Å3_per_atom": 13.66, "magnetic_order": "ferromagnetic", "kind_of_order_is_decided_in_this_method": true, "net_moment_μB_per_formula_unit": 2.14, "formation_energy_with_spin_orbit_eV_per_atom": 0.022, "band_gap_with_spin_orbit_eV": 0.0, "states_at_fermi_level_with_spin_orbit_per_eV_per_atom": 0.89, "dimensions_of_bonding": 3, "is_polar": false, "nearest_neighbours_Å": {"Co–Ir": 2.59, "Ir–Ir": 2.7}, "neighbours": {"Co": "6 Ir at 2.59 Å and 6 Co at 2.70 Å [cuboctahedron]", "Ir1": "12 Ir (6 at 2.70, 3 at 2.71 and 3 at 2.73 Å) [cuboctahedron]", "Ir2": "3 Co at 2.59 Å and 9 Ir (6 at 2.70 and 3 at 2.73 Å) [cuboctahedron]"}, "lowest_mixture_of_other_formulas": [{"formula": "Ir", "share_of_atoms": 0.8}, {"formula": "Co", "share_of_atoms": 0.2}], "energy_above_that_mixture_meV_per_atom": 26}, "notes_on_the_results": {"notes": ["Another structure of this formula, one from Alexandria in space group I4/m, lies 19 meV per atom below the crystal. That structure has a formation energy of 0.007 eV per atom and 13.7 Å³ per atom, and is listed with 5 atoms in its primitive cell. On its own mesh of k-points, that structure's gap is zero in r²SCAN."]}, "run_times": {"relaxation_and_ground_state": ["The learned potential PET-OMat, first guess at the structure, which DFT may not use (5 atoms): 11 s on 4 vCPUs (AMD EPYC).", "r²SCAN single point, 9 runs: from 7 s (5 atoms, 169 k-points, spin-polarised) to 25 s (5 atoms, 1,568 k-points, spin-polarised) on 4 vCPUs (AMD EPYC), summing to 2.0 min.", "r²SCAN single point, 8 runs (spin-polarised): from 11 s (10 atoms, 784 k-points) to 2.3 min (20 atoms, 400 k-points, light settings) on 16 vCPUs (AMD EPYC), summing to 6.7 min.", "r²SCAN relaxation, 7 runs (spin-polarised): from 10 s (5 atoms, 675 k-points, 5 steps) to 83 s (20 atoms, 400 k-points, 4 steps) on 16 vCPUs (AMD EPYC), summing to 3.7 min.", "r²SCAN single point with band energies (5 atoms, 1,568 k-points, bands at 315 k-points, spin-polarised): 18 s on 16 vCPUs (AMD EPYC).", "r²SCAN single point with density of states (5 atoms, 289 k-points, 2,312-point k-mesh for the density of states, spin-polarised): 23 s on 4 vCPUs (AMD EPYC).", "r²SCAN+SOC single point with density of states (5 atoms, 289 k-points, 2,312-point k-mesh for the density of states): 18 s on 16 vCPUs (AMD EPYC).", "Together these used 3.1 vCPU-hours."]}}